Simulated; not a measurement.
{"formula": "RbSrTiCl6", "space_group": "Cc", "property": "effective masses", "method": {"name": "r²SCAN+U+rVV10 without spin–orbit coupling or phonons, as the bare bands' conductivity masses, averaged over each edge's carriers at 300 K", "program": "The DFT code and BoltzTraP2 26.3.1"}, "notes": ["A carrier's mass is the harmonic mean over directions.", "The distance to the next band is the least at one k-point, among the states within 0.1 eV of the edge.", "A density-of-states mass is that of one band with both spins which would hold as many carriers.", "The moments are held in their order, which a real crystal may have lost at 300 K. Another order, even of nearly the same energy, can halve or double a heavy mass.", "Values are capped at 50 mₑ. A heavier mass is only rough, and the interpolation's noise can make it far too light.", "These masses can depend strongly on the U, and with the same U two codes differed by a quarter in one of our tests. Real carriers in such a crystal may hop as small polarons, which are left out.", "Coordinates of k are in the reciprocal axes of the conventional cell.", "The remaining notes are on the crystal's structure and ground state.", "In our tests on five chlorides and bromides, the gap in r²SCAN with a U was up to 1.5 eV too narrow.", "r²SCAN+U+rVV10 can choose the wrong magnetic order, or give one to a crystal that really has none.", "A U can give moments to a compound with one d electron that really has none, as it does the metal SrVO₃, and VO₂, whose ions really pair.", "With a U, an order of the d orbitals can distort a crystal far more than it really does."], "caution": "Some of these results are doubtful; see the notes after them.", "values": {"electron_mass_mₑ": 14, "electron_masses_by_direction_mₑ": {"along a": 5.8, "along b": 32, "along c": "over 50"}, "electron_density_of_states_mass_mₑ": 10, "effective_density_of_conduction_states_at_300_K_per_cm3": 7.9e+20, "conduction_bottom_at": "zone-boundary point k = (0, 1, 0)", "distance_to_the_next_conduction_band_of_its_spin_eV": 0.0, "distance_to_the_conduction_bottom_of_the_other_spin_eV": 0.63, "hole_mass_mₑ": 13, "hole_masses_by_direction_mₑ": {"along b": 9.2, "at 9° from [101]": 13, "at 19° from [10−1]": 21}, "hole_density_of_states_mass_mₑ": 5.1, "effective_density_of_valence_states_at_300_K_per_cm3": 2.9e+20, "valence_top_at": "zone-boundary point k = (0, 1, 0)", "distance_to_the_next_valence_band_of_its_spin_eV": 0.0, "distance_to_the_valence_top_of_the_other_spin_eV": 1.78}, "structure": {"cell": {"a": 6.851, "b": 12.105, "c": 11.419, "beta": 90.44}, "sites": [["Rb", "4a", 0, 0.0006, 0], ["Sr", "4a", 0.0026, 0.3342, 0.2918], ["Ti", "4a", 0.0034, 0.3328, 0.854], ["Cl", "4a", 0.0781, 0.1652, 0.7409], ["Cl", "4a", 0.2032, 0.4535, 0.7362], ["Cl", "4a", 0.209, 0.126, 0.239], ["Cl", "4a", 0.2704, 0.2753, 0.9788], ["Cl", "4a", 0.2842, 0.2686, 0.4811], ["Cl", "4a", 0.4573, 0.0034, 0.4766]], "relaxed_in": "r²SCAN+U+rVV10 (U = 1.4 eV on Ti)", "starting_structure": "a calculated one from the Alexandria database"}, "ground_state": {"method": "r²SCAN+U+rVV10", "program": "dft", "energy_above_hull_meV_per_atom": 43, "magnetic_order": "ferromagnetic", "kind_of_order_is_decided_in_this_method": false}, "notes_on_the_results": {"notes": ["Electrons, whose edge lies at the zone-boundary point k = (0, 1, 0): 5.77 mₑ along a, 32.1 along b and 150 along c, with a harmonic mean of 14.2. Their density-of-states mass, that of one band with both spins which would hold as many carriers as all their valleys do, is 10.0 mₑ. At the edge's own wavevector, the next band of its spin lies 0.02 eV higher. Among the states within 0.1 eV of the edge, that vertical distance falls to zero. The other spin's edge lies about 0.63 eV higher.", "The remaining notes are on the crystal's structure and ground state.", "The crystal's relaxation moved far from the starting structure.", "The crystal's relaxation began in space group P-31c with 18 atoms in the primitive cell, and didn't keep that symmetry.", "The magnetic order is undecided, since the lowest states are too close to rank with confidence."], "on_the_method": {"known_error": "We have no test on magnets or on bands as narrow as its electrons' and holes', whose masses depend strongly on the functional and the U, and whose real carriers often hop as small polarons."}}, "run_times": {"this_property": ["r²SCAN+U+rVV10 single point with band energies, 6 runs (18 atoms, 96 k-points, spin-polarised): from 36 s (bands at 1 k-point) to 2.0 min (bands at 320 k-points) on 16 vCPUs (Intel Xeon), summing to 7.5 min.", "BoltzTraP2, band interpolation and Boltzmann transport (18 atoms, 6 bands, 227 irreducible k-points): 4 s on 4 vCPUs (Intel Xeon).", "Together these used 2.0 vCPU-hours."]}}